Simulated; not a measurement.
{"formula": "Mn2RuRh9", "space_group": "P4/mmm", "property": "electric field gradients and quadrupole couplings", "method": {"name": "r²SCAN", "program": "dft", "known_error": "In our tests on 74 crystals, none a known magnet or with a U, 83 quadrupole couplings lay typically 10% from the measured ones, but small ones can be far off, and in four salts with nearly degenerate d orbitals Fe's Mössbauer splittings were mostly 1.6 to 3 times too large."}, "notes": ["The gradients are for atoms at rest. Vzz is the tensor's principal value of largest size. A coupling is the size of eQVzz/h, for the isotope's tabulated quadrupole moment Q (Stone, IAEA, INDC(NDS)-0833, 2021). A site's number counts its element's sites in the structure's order.", "The gradients are those of the magnetic state, whose order, uneven filling of the orbitals or slight distortion can give a site a gradient or an asymmetry that the structure's symmetry forbids. Where it makes a site's atoms differ, the largest is given. An NQR line leaves out the hyperfine field of that order, which would split it.", "The remaining notes are on the crystal's structure and ground state.", "r²SCAN can give a metal moments that are too large, or that the real one lacks, and can choose the wrong order."], "caution": "Some of these results are doubtful; see the notes after them.", "values": {"sites": {"Mn": {"Vzz_1e21_V_per_m2": -0.41, "asymmetry": 0.0, "Vzz_axis": "along c", "isotope": "55Mn", "quadrupole_coupling_size_MHz": 3.28, "highest_NQR_line_MHz": 0.985}, "Ru": {"Vzz_1e21_V_per_m2": null}, "Rh1": {"Vzz_1e21_V_per_m2": -0.86, "asymmetry": 0.0}, "Rh2": {"Vzz_1e21_V_per_m2": -0.71, "asymmetry": 0.03}, "Rh3": {"Vzz_1e21_V_per_m2": -1.11, "asymmetry": 0.0}, "Rh4": {"Vzz_1e21_V_per_m2": -1.01, "asymmetry": 0.59}}}, "structure": {"cell": {"a": 3.791, "c": 11.444}, "sites": [["Mn", "2g", 0, 0, 0.3349], ["Ru", "1a", 0, 0, 0], ["Rh", "1c", 0.5, 0.5, 0], ["Rh", "2e", 0, 0.5, 0.5], ["Rh", "2h", 0.5, 0.5, 0.3323], ["Rh", "4i", 0, 0.5, 0.1637]], "relaxed_in": "r²SCAN", "starting_structure": "a calculated one from the Alexandria database"}, "ground_state": {"method": "r²SCAN", "program": "dft", "energy_above_hull_meV_per_atom": 14, "magnetic_order": "antiferromagnetic"}, "notes_on_the_results": {"notes": ["In 10²¹ V/m², Vzz comes out as +0.23 (asymmetry 0.00) at Ru. That isn't given as a value, since it changes much with the k-points.", "By Löwdin's projections, Mn's d orbitals hold 5.51 electrons, and dxy + dx²−y² − (dxz + dyz)/2 − dz² is −0.04, with z along the axis of Vzz. These counts move charge from anions to cations, so they compare only between sites with like neighbours, and to about 0.03 electron. A positive imbalance makes Vzz more positive, but uneven p orbitals, which aren't counted, often outweigh it.", "At Rh1, Rh2, Rh3 and Rh4, a coarser mesh of k-points may change the gradient by up to a quarter, or by 0.04 × 10²¹ V/m² where it is small."]}, "run_times": {"this_property": ["r²SCAN single point with electric field gradients, 2 runs (12 atoms, spin-polarised): 38 s (486 k-points) and 91 s (1,152 k-points) on 16 vCPUs (AMD EPYC).", "r²SCAN single point (12 atoms, 486 k-points, spin-polarised): 50 s on 16 vCPUs (AMD EPYC).", "Together these used 48 vCPU-minutes."]}}